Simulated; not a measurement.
{"formula": "NaFeF3", "space_group": "Pnma", "property": "magnetic ground state among collinear orders", "method": {"name": "r²SCAN+U (U = 2.5 eV on Fe)", "program": "dft", "known_error": "On oxides and halides with a U in our tests, it told rightly whether a magnet has a net moment or is an antiferromagnet in 158 of 184, missed measured ordered moments by 0.3 μB on average, and gave an order to 10 of 11 that really have none. Its competing phases and elements may have used any of our builds. Put on one zero, their energies agreed within 0.13 meV per atom in nine of ten, but about one magnetic run in fifty ended in another state."}, "notes": ["The moments are spins alone, and a site's is that within a sphere whose radius is about 0.4 of its atom's shortest bond.", "In our tests on five chlorides and bromides, the gap in r²SCAN with a U was up to 1.5 eV too narrow. We have tested no fluoride, whose gap may be several eV too narrow."], "caution": "Some of these results are doubtful; see the notes after them.", "structure": {"cell": {"a": 5.639, "b": 7.923, "c": 5.427}, "sites": [["Na", "4c", 0.0581, 0.25, 0.4831], ["Fe", "4a", 0, 0, 0], ["F", "4c", 0.4443, 0.25, 0.6193], ["F", "8d", 0.2069, 0.5636, 0.6868]], "relaxed_in": "r²SCAN+U (U = 2.5 eV on Fe)", "starting_structure": "a calculated one from the Materials Project"}, "values": {"magnetic_order": "antiferromagnetic", "kind_of_order_is_decided_in_this_method": true, "net_moment_μB_per_formula_unit": 0.0, "site_moments_μB": {"Fe": [3.44, -3.44]}, "list_of_orders": [{"order": "the ground state's order (spins opposed in all of the Fe–Fe pairs at 3.91 Å, all at 3.96 Å and none at 5.43 Å)", "energy_meV_per_magnetic_atom": -26}, {"order": "spins opposed in all of the Fe–Fe pairs at 3.91 Å, half at 3.96 Å and none at 5.43 Å", "energy_meV_per_magnetic_atom": -22}, {"order": "spins opposed in all of the Fe–Fe pairs at 3.91 Å, none at 3.96 Å and none at 5.43 Å", "energy_meV_per_magnetic_atom": -18.1}, {"order": "spins opposed in half of the Fe–Fe pairs at 3.91 Å, all at 3.96 Å and none at 5.43 Å", "energy_meV_per_magnetic_atom": -16.7}, {"order": "parallel spins", "energy_meV_per_magnetic_atom": 0}]}, "measured": ["The measured magnetic order is antiferromagnetic, in a weakly canted G-type pattern, at 2 K, by neutron diffraction, on a powder (Bernal et al., arXiv:2006.12891, 2020).", "The measured ordered moment of its Fe atoms is 4.25 μB, at 2 K, by neutron diffraction, on a powder (Bernal et al., arXiv:2006.12891, 2020).", "A real order can be non-collinear, or repeat over a longer distance than any of the few arrangements that are calculated.", "An ordered moment that is measured by neutrons includes the orbital part, and in an antiferromagnet is lowered by zero-point fluctuations of the spins, while a calculated one is the spin within a sphere."], "ground_state": {"method": "r²SCAN+U", "program": "dft", "energy_above_hull_meV_per_atom": 0}, "notes_on_the_results": {"notes": ["By their coarse meshes of k-points, the list's energies can be several meV off.", "Spins are opposed in all of the Fe–Fe pairs at 3.91 Å and in all at 3.96 Å. The spins form alternating (110) layers, 2.3 Å apart. The pairs that F bridges at over 140° are Fe–F–Fe at 3.91 Å (143°) and 3.96 Å (140°), all opposed.", "This is the lowest state found from 18 collinear starts. The list's distances and energies, per Fe, are from rougher runs with fewer k-points, on the structure relaxed from parallel spins. With the full k-points, and relaxed only where that promised a gain, this state lies 26 meV per Fe below parallel spins. Relaxing this order promised next to no gain, so its structure is the one to which the parallel start relaxed. The list leaves out further states, from −16.7 up.", "The electrons with a U may settle in several states, and this is the lowest that a search found in this cell."]}}